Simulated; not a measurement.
{"formula": "Gd3InO6", "space_group": "R-3", "property": "effective masses", "method": {"name": "r²SCAN without spin–orbit coupling or phonons, as the bare bands' conductivity masses, averaged over each edge's carriers at 300 K", "program": "The DFT code and BoltzTraP2 26.3.1", "known_error": "We have no test on magnets or on bands as narrow as its holes', whose masses depend strongly on the functional, and whose real carriers often hop as small polarons."}, "notes": ["A carrier's mass is the harmonic mean over directions.", "The distance to the next band is the least at one k-point, among the states within 0.1 eV of the edge.", "Spin–orbit coupling on its heavy atoms can change the masses markedly.", "The moments are held in their order, which a real crystal may have lost at 300 K. Another order, even of nearly the same energy, can halve or double a heavy mass.", "Coordinates of k are in the reciprocal axes of the conventional cell.", "The remaining notes are on the crystal's structure and ground state.", "The gap in r²SCAN is typically 20 to 30% too narrow, by our tests.", "r²SCAN can choose the wrong magnetic order, or give one to a crystal that really has none."], "caution": "The crystal's structure or ground state is in some doubt; see the notes after the results.", "structure": {"cell": {"a": 9.666, "c": 11.167}, "sites": [["Gd", "18f", 0.0404, 0.2665, 0.2062], ["In", "3a", 0, 0, 0], ["In", "3b", 0, 0, 0.5], ["O", "18f", 0.0281, 0.1864, 0.8771], ["O", "18f", 0.0276, 0.2117, 0.4033]], "relaxed_in": "r²SCAN", "starting_structure": "a calculated one from the Materials Project"}, "values": {"electron_mass_mₑ": 0.51, "electron_masses_by_direction_mₑ": {"in the ab plane": 0.48, "along c": 0.56}, "electron_density_of_states_mass_mₑ": 0.49, "effective_density_of_conduction_states_at_300_K_per_cm3": 8.7e+18, "conduction_bottom_at": "Γ", "distance_to_the_next_conduction_band_of_its_spin_eV": 1.0, "hole_mass_mₑ": 4.2, "hole_masses_by_direction_mₑ": {"in the ab plane": 3.8, "along c": 5.7}, "hole_density_of_states_mass_mₑ": 8.7, "effective_density_of_valence_states_at_300_K_per_cm3": 6.4e+20, "valence_top_at": "near k = (0, 0, 1.35)", "distance_to_the_next_valence_band_of_its_spin_eV": 0.0}, "ground_state": {"method": "r²SCAN", "program": "dft", "energy_above_hull_meV_per_atom": 8, "magnetic_order": "antiferromagnetic"}, "notes_on_the_results": {"notes": ["The remaining notes are on the crystal's structure and ground state.", "Learned potentials relaxed some other structures of this formula and put them higher, and DFT didn't calculate them, so one may still be lower."]}, "run_times": {"this_property": ["r²SCAN single point with band energies, 6 runs (20 atoms, 128 k-points, spin-polarised): from 20 s (bands at 35 k-points) to 1.8 min (bands at 320 k-points) on 16 vCPUs (AMD EPYC), summing to 6.7 min.", "BoltzTraP2, band interpolation and Boltzmann transport (20 atoms, 14 bands, 528 irreducible k-points): 7 s on 4 vCPUs (Intel Xeon).", "Together these used 1.8 vCPU-hours."]}}